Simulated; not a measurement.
{"material": "Na(110) on TiSi₂(001) (C54 structure)", "family": "metal films on silicides and a germanide", "design": {"metal": "Na(110)", "substrate": "TiSi2(001)"}, "interface": "Na(110) on TiSi₂(001) (C54 structure)", "metal_structure": "bcc", "model": "A clean film on a clean face, at 0 K. It is strained to a common cell with at least six of its atoms to a layer, and never to a smaller one or a multiple of that, even where the two lattices match, so it usually meets the face at many different sites. The work of adhesion is the work to part them, or twice the metal's surface energy if that is less. The contact angle follows from it by the Young–Dupré equation.", "method": "r²SCAN+rVV10 with PAW at 450 eV, in the DFT code. The learned potential PET-MAD searched for the face's reconstruction and the film's placing, and DFT relaxed the lowest that it found, with the ceramic's lower half held and the film's outer layers rigid. There is no dipole correction. Each material's crystal and surface energy, and an insulator's band edges, were calculated once beforehand, and aren't among this design's timed runs.", "check_against_measurements": {"summary": "No measurement of wetting was found for these crystals, so the values are unchecked. On insulating oxides and halides, the same method's changes were 0.73 J/m² off, against 0.84 for predicting none.", "properties": {}}, "work_of_adhesion_J_per_m2": 0.53, "work_to_part_J_per_m2": 0.93, "work_to_part_before_sides_relax_J_per_m2": 0.99, "work_to_part_by_PET_MAD_J_per_m2": 0.82, "given_back_as_sides_relax_J_per_m2": {"film": 0.03, "ceramic": 0.02}, "contact_angle_degrees": 0, "metal_surface_energy_J_per_m2": 0.26, "ceramic_surface_energy_mean_of_both_faces_J_per_m2": 2.26, "first_layer_above_highest_ceramic_atom_angstrom": 2.69, "first_layer_to_nearest_ceramic_atom": {"Na–Si": {"least_angstrom": 2.9, "mean_angstrom": 3.0, "film_atoms": 8, "film_atoms_near_the_least": 8, "near_means_within_angstrom": 0.35}, "Na–Ti": {"least_angstrom": 3.25, "mean_angstrom": 3.44, "film_atoms": 8, "film_atoms_near_the_least": 6, "near_means_within_angstrom": 0.35}}, "in_the_top_angstrom_of_a_cell_of_the_bare_face": "1 Ti and 2 Si", "area_angstrom2": 97.9, "film_principal_strains": [-0.0026, -0.0205], "angle_as_laid_between_film_shortest_in_plane_bond_and_face_shortest_repeat_degrees": 25.1, "k_mesh": [3, 2, 1], "crystals": ["TiSi₂ is indexed in Fddd, with a = 4.771 Å, b = 8.210 Å, c = 8.514 Å, as DFT relaxed it. It started from the Crystallography Open Database's entry 1532210, which PET-MAD relaxed first."], "structure_relaxed_by_PET_MAD": {"cell_angstrom": [[-7.145, -4.125, 0.0], [9.449, -8.25, 0.0], [0.0, 0.0, 29.209]], "elements": ["Si", "Si", "Si", "Si", "Si", "Si", "Si", "Si", "Si", "Si", "Ti", "Ti", "Ti", "Ti", "Ti", "Ti", "Ti", "Ti", "Ti", "Ti", "Si", "Si", "Si", "Si", "Si", "Si", "Si", "Si", "Si", "Si", "Ti", "Ti", "Ti", "Ti", "Ti", "Si", "Si", "Si", "Si", "Si", "Si", "Si", "Si", "Si", "Si", "Ti", "Ti", "Ti", "Ti", "Ti", "Si", "Si", "Si", "Si", "Si", "Si", "Si", "Si", "Si", "Si", "Na", "Na", "Na", "Na", "Na", "Na", "Na", "Na", "Na", "Na", "Na", "Na", "Na", "Na", "Na", "Na", "Na", "Na", "Na", "Na", "Na", "Na", "Na", "Na", "Na", "Na", "Na", "Na", "Na", "Na", "Na", "Na"], "positions_angstrom": [[1.172, -7.642, 5.513], [-1.178, -3.518, 5.513], [5.92, -7.642, 5.513], [3.569, -3.518, 5.513], [-5.926, -3.518, 5.513], [1.13, -4.732, 5.513], [8.229, -8.857, 5.513], [-1.266, -8.857, 5.513], [-3.617, -4.732, 5.513], [3.481, -8.857, 5.513], [-1.222, -6.187, 5.5], [5.876, -10.312, 5.5], [3.526, -6.187, 5.5], [1.175, -2.062, 5.5], [1.129, -10.312, 5.5], [1.152, -6.187, 7.63], [-1.198, -2.062, 7.63], [5.9, -6.187, 7.63], [-3.595, -6.187, 7.63], [3.503, -10.312, 7.63], [-1.243, -4.796, 7.63], [5.856, -8.92, 7.63], [3.505, -4.796, 7.63], [-5.99, -4.796, 7.63], [1.108, -8.92, 7.63], [3.547, -7.579, 7.63], [1.196, -3.454, 7.63], [8.295, -7.579, 7.63], [-1.2, -7.579, 7.63], [-3.551, -3.454, 7.63], [2.325, -8.249, 9.812], [-0.023, -4.125, 9.791], [7.081, -8.254, 9.815], [4.727, -4.127, 9.744], [-4.772, -4.132, 9.746], [2.374, -5.523, 9.786], [0.025, -1.402, 9.781], [-0.015, -9.64, 9.772], [-2.374, -5.501, 9.738], [4.724, -9.635, 9.76], [-0.068, -6.855, 9.77], [-2.42, -2.734, 9.774], [4.682, -6.871, 9.76], [2.328, -2.756, 9.747], [2.277, -10.986, 9.774], [2.378, -4.114, 11.879], [9.456, -8.262, 11.88], [-0.06, -8.236, 11.871], [-2.419, -4.151, 11.86], [4.713, -8.257, 11.878], [2.331, -6.793, 11.988], [0.001, -2.7, 11.961], [7.01, -6.746, 11.942], [-2.444, -6.803, 11.816], [4.699, -10.967, 11.846], [-0.053, -5.566, 11.934], [-2.369, -1.488, 11.969], [4.712, -5.542, 11.85], [-4.753, -5.572, 11.831], [2.397, -9.736, 11.939], [0.54, -12.086, 14.638], [-2.548, -10.464, 14.612], [-2.636, -14.381, 14.617], [-5.418, -5.611, 14.616], [-5.889, -9.37, 14.66], [1.47, -8.697, 14.647], [-8.66, -7.232, 14.685], [-2.021, -6.919, 14.63], [2.631, -11.214, 17.674], [-0.614, -9.587, 17.681], [-0.953, -13.221, 17.74], [-3.52, -4.453, 17.631], [-3.906, -8.083, 17.636], [-4.166, -11.699, 17.738], [-7.109, -6.52, 17.795], [-7.451, -10.151, 17.782], [0.852, -12.2, 20.733], [-2.403, -10.653, 20.733], [-2.72, -14.262, 20.733], [-5.342, -5.497, 20.733], [-5.659, -9.106, 20.733], [1.169, -8.59, 20.733], [-8.914, -7.559, 20.733], [-2.086, -7.044, 20.733], [2.638, -11.168, 23.71], [-0.617, -9.622, 23.71], [-0.934, -13.231, 23.71], [-3.556, -4.465, 23.71], [-3.873, -8.075, 23.71], [-4.19, -11.684, 23.71], [-7.128, -6.528, 23.71], [-7.445, -10.137, 23.71]]}, "structure_relaxed_by_DFT": {"cell_angstrom": [[-7.145, -4.125, 0.0], [9.449, -8.25, 0.0], [0.0, 0.0, 29.209]], "elements": ["Si", "Si", "Si", "Si", "Si", "Si", "Si", "Si", "Si", "Si", "Ti", "Ti", "Ti", "Ti", "Ti", "Ti", "Ti", "Ti", "Ti", "Ti", "Si", "Si", "Si", "Si", "Si", "Si", "Si", "Si", "Si", "Si", "Ti", "Ti", "Ti", "Ti", "Ti", "Si", "Si", "Si", "Si", "Si", "Si", "Si", "Si", "Si", "Si", "Ti", "Ti", "Ti", "Ti", "Ti", "Si", "Si", "Si", "Si", "Si", "Si", "Si", "Si", "Si", "Si", "Na", "Na", "Na", "Na", "Na", "Na", "Na", "Na", "Na", "Na", "Na", "Na", "Na", "Na", "Na", "Na", "Na", "Na", "Na", "Na", "Na", "Na", "Na", "Na", "Na", "Na", "Na", "Na", "Na", "Na", "Na", "Na"], "positions_angstrom": [[1.172, -7.642, 5.513], [-1.178, -3.518, 5.513], [5.92, -7.642, 5.513], [3.569, -3.518, 5.513], [-5.926, -3.518, 5.513], [1.13, -4.732, 5.513], [8.229, -8.857, 5.513], [-1.266, -8.857, 5.513], [-3.617, -4.732, 5.513], [3.481, -8.857, 5.513], [-1.222, -6.187, 5.5], [5.876, -10.312, 5.5], [3.526, -6.187, 5.5], [1.175, -2.062, 5.5], [1.129, -10.312, 5.5], [1.152, -6.187, 7.63], [-1.198, -2.062, 7.63], [5.9, -6.187, 7.63], [-3.595, -6.187, 7.63], [3.503, -10.312, 7.63], [-1.243, -4.796, 7.63], [5.856, -8.92, 7.63], [3.505, -4.796, 7.63], [-5.99, -4.796, 7.63], [1.108, -8.92, 7.63], [3.547, -7.579, 7.63], [1.196, -3.454, 7.63], [8.295, -7.579, 7.63], [-1.2, -7.579, 7.63], [-3.551, -3.454, 7.63], [2.322, -8.238, 9.832], [-0.024, -4.12, 9.779], [7.081, -8.254, 9.844], [4.726, -4.123, 9.766], [-4.777, -4.128, 9.765], [2.37, -5.534, 9.808], [0.019, -1.425, 9.806], [-0.022, -9.645, 9.79], [-2.38, -5.506, 9.754], [4.718, -9.642, 9.764], [-0.068, -6.821, 9.794], [-2.418, -2.718, 9.798], [4.683, -6.856, 9.767], [2.328, -2.743, 9.764], [2.28, -10.965, 9.796], [2.4, -4.102, 11.915], [9.476, -8.262, 11.915], [-0.093, -8.216, 11.907], [-2.456, -4.155, 11.898], [4.719, -8.253, 11.888], [2.28, -6.806, 12.033], [-0.024, -2.787, 11.987], [7.035, -6.744, 11.957], [-2.436, -6.798, 11.83], [4.684, -10.939, 11.845], [-0.037, -5.468, 11.948], [-2.322, -1.487, 12.014], [4.72, -5.567, 11.857], [-4.771, -5.564, 11.846], [2.379, -9.706, 11.956], [0.472, -12.048, 14.734], [-2.582, -10.389, 14.691], [-2.593, -14.484, 14.687], [-5.424, -5.685, 14.694], [-5.96, -9.443, 14.741], [1.542, -8.724, 14.752], [-8.595, -7.153, 14.772], [-2.006, -6.842, 14.711], [2.623, -11.231, 17.673], [-0.607, -9.568, 17.683], [-0.964, -13.216, 17.758], [-3.494, -4.445, 17.629], [-3.93, -8.088, 17.633], [-4.156, -11.7, 17.768], [-7.113, -6.524, 17.85], [-7.443, -10.147, 17.831], [0.852, -12.199, 20.725], [-2.403, -10.653, 20.725], [-2.72, -14.262, 20.725], [-5.342, -5.496, 20.725], [-5.658, -9.106, 20.725], [1.169, -8.59, 20.725], [-8.914, -7.559, 20.725], [-2.086, -7.043, 20.725], [2.638, -11.168, 23.702], [-0.617, -9.621, 23.702], [-0.934, -13.231, 23.702], [-3.555, -4.465, 23.702], [-3.872, -8.075, 23.702], [-4.189, -11.684, 23.702], [-7.128, -6.528, 23.702], [-7.445, -10.137, 23.702]]}, "work_of_adhesion_is_capped": "The calculated work to part is larger than the metal's own work of cohesion, so the work of adhesion is the latter. The work to part is the interface's, and a margin of under about 0.1 J/m² doesn't settle which would break first.", "run_times": ["search of a film's placings with PET-MAD (92 atoms): 43 s on 16 vCPUs (AMD EPYC).", "r²SCAN+rVV10 relaxation of a slab, 5 runs (32 to 92 atoms): 17 to 276 s each on 16 vCPUs (AMD EPYC, Intel Xeon)."]}